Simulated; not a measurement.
{"fragment": "N", "formula": "N", "covered_by": "hfac*, 2 in the cell, or 1.3 a nm²", "abbreviations": {"hfac": "hexafluoroacetylacetonate, C5HO2F6"}, "face": "Ru(0001)", "about": "Part of a network of reactions for the thermal atomic layer deposition of Ru on itself. The slab was cut from the crystal at rev-vdW-DF2's lattice (a = 2.711, c = 4.276 Å), and is 6.4 Å thick, with its lowest 50% of atoms held. In rev-vdW-DF2's tests of this slab with Cl, CO and an adatom, a finer k-mesh than the energies' moved an energy of adsorption by up to 0.01 eV (0.5%), a wider cell (where the site was the same) by 0.01 eV (0.6%), and more held layers by 0.07 eV (3.3%), where the percentages are of those energies' mean size.", "method": "Plane-wave PAW DFT in our DFT code. rev-vdW-DF2 made the structures and vibrations, from starts that learned potentials proposed, and r²SCAN+rVV10, optB88-vdW and RPBE are single points on those structures. optB88-vdW is close kin to rev-vdW-DF2, so their agreement shows little. RPBE has no dispersion, so it binds large fragments too weakly, to the slab and to each other. A star marks what is adsorbed. Energies are electronic, with no zero-point energy unless they say so. PET-MAD ran with D3 dispersion. The slab is Ru100, with its lowest 50 atoms held, in a cell of 1.59 nm² by 25 Å, with a dipole correction. Its k-mesh is 2×2 shifted for structures and 3×3 shifted for energies, which are extrapolated from a Gaussian smearing of 0.2 eV. Each energy had a search for lower electronic states. rev-vdW-DF2's also tested for a magnet, and the other methods have spin only where it found one. In a bond or a structure the slab's atoms are marked (s) and the layer's (l), and z is from the slab's highest atom under the layer alone. Atoms count as bonded within 1.22 times the sum of their covalent radii plus 0.1 Å, and hollows of different stacking aren't told apart. Wavenumbers are with the slab held still, so by the reduced mass the stretch of a bond to one of its atoms is too low, by up to about half where that atom is much the lighter. The layer is held still too, so the stretch of a heavy atom's bond to one of its light atoms can be several times too low. The layer's copies are spectators, and whatever the equation names is added to them. Every structure has that same count, which stay whole on the slab but are arranged anew, and its energy is taken against the layer alone, as its own search arranged it, which needn't be the lowest way. What is added can squeeze the spectators into the rest of a small cell, which can cost more than on a wide face at this coverage. Only a metal atom that is added, bare or in a complex, may bond to spectators, and not if one of its ligands is their like. Any other bond to one counts as another species, and so as another step. Whether such a layer would form, or last at a process's temperature, isn't tested here.", "the_layer_alone_in_rev-vdW-DF2": {"copies_by_their_bonds": {"C to 1 Ru (×2); C to 2 Ru; O to 2 Ru (×2)": 2}}, "known_errors": ["Against 9 binding energies of H, O and small molecules on Ru, Rh and Ir, derived from measurements, the mean absolute error was 0.33 eV (29% of the mean size) in rev-vdW-DF2, 0.49 (43%) in r²SCAN+rVV10, 0.33 (29%) in optB88-vdW and 0.29 (25%) in RPBE. In rev-vdW-DF2, all of them were too strong. RPBE's error is mostly that of NH₃ and two alkanes, which it binds too weakly or not at all. In rev-vdW-DF2, 7 differences between them of over 0.2 eV (0.61 on average) were 25% off, and 100% had the right sign. So rev-vdW-DF2 missed our pass mark (0.2 eV and 25%, with differences under 50% off and 85% right in sign). Trends between faces are barely tested. No measured case had a halogen, a precursor or a large ligand, or was on Mo or a compound.", "That check is of clean faces. Among spectators only two values were checked, water's binding among O on Ru and CO's barrier to burning among O on Rh (with 0.44 of a layer, against the measured 0.5), and the mean absolute error was 0.18 eV (20% of the mean size) in rev-vdW-DF2, 0.33 (37%) in r²SCAN+rVV10, 0.18 (21%) in optB88-vdW and 0.27 (30%) in RPBE. These are too few for a pass.", "A lower arrangement may exist. A fragment that is no step's reactant has seldom had such a start.", "Of 161 random states and tops on covered faces, a search twice as long from another seed found one lower by over 0.1 eV for 29 (18%), by 1.12 eV at most, and only a higher one for 25. It found one for 1 of the 2 that had none.", "In 14 random cases with no spin in the narrower cells, VASP's r²SCAN+rVV10 gave the saddles' heights over their two ends within 0.008 eV of this program's on average (1.0% of their mean size), and 0.04 eV at worst."], "search": "The learned potential PET-MAD relaxed 73 starts, and then 32 changes to the lowest. Some were set aside, as a spectator broke up (5 starts). Another learned potential relaxed the lowest again. DFT relaxed 4 of the proposed structures.", "reaction": "NH3(g) → N* + 1.5 H2(g)", "its_energy_eV": {"covered": {"rev-vdW-DF2": -0.42, "r²SCAN+rVV10": -0.42, "optB88-vdW": -0.43, "RPBE": 0.0, "range": "0.43 eV, 135% of their mean size (0.01 eV without RPBE)", "signs": "too near zero to tell"}, "clean": {"rev-vdW-DF2": -0.37, "r²SCAN+rVV10": -0.38, "optB88-vdW": -0.38, "RPBE": 0.05}}, "rise_from_the_clean_face_eV": {"rev-vdW-DF2": -0.05, "r²SCAN+rVV10": -0.04, "optB88-vdW": -0.05, "RPBE": -0.05, "range": "0.01 eV, of values near zero (0.01 eV without RPBE)", "signs": "agree"}, "in_rev-vdW-DF2": {"bonded": "N to 3 Ru", "bonded_on_the_clean_face": "N to 3 Ru", "bonds_to_the_slab_Å": {"N1–Ru(s)": [1.91, 1.92, 1.92]}, "bader_charge_e": -0.86, "work_function_eV": {"the_layer_alone": 5.59, "with_it": 5.61}, "wavenumbers_cm-1": "480 485 549", "to_the_nearest_spectators_Å": ["N1–F(l) 4.21", "N1–F(l) 5.21"], "structure_Å": "N1 0.00 0.00 0.95; Ru(s) -1.42 -0.82 -0.04; Ru(s) 1.42 -0.82 -0.04; Ru(s) 0.01 1.64 -0.03; F(l) 2.09 -3.30 2.53; F(l) -4.86 -0.85 2.63"}, "notes": ["Some of the clean face's values are from a cell of another width."], "run_times": ["a search for a fragment's layers with the learned potential PET-MAD (212 atoms): 6,185 s on 16 vCPUs (AMD EPYC).", "anneals by molecular dynamics, and relaxations with a learned potential, and not DFT (128 atoms): 89 s on one shared H100.", "relaxations with a learned potential, and not DFT, 2 runs (128 to 129 atoms): 2 s each on one shared H100.", "rev-vdW-DF2 relaxation of a slab in our DFT code, 8 runs (128 to 129 atoms): 179 to 597 s each on 16 vCPUs (AMD EPYC, Intel Xeon).", "a run of our DFT code that needed more memory, 2 runs (128 to 129 atoms): 363 to 1,507 s each on 16 vCPUs (AMD EPYC, Intel Xeon).", "rev-vdW-DF2 single point on a slab in our DFT code, with a search for lower electronic states, 2 runs (128 to 129 atoms): 447 to 1,336 s each on 32 vCPUs (AMD EPYC, Intel Xeon).", "a search for a fragment's poses with the learned potential PET-MAD (101 atoms): 87 s on 16 vCPUs (Intel Xeon).", "a search for a fragment's poses among spectators with the learned potential PET-MAD (129 atoms): 339 s on 16 vCPUs (AMD EPYC).", "rev-vdW-DF2 single point on a slab in our DFT code, with a search for lower electronic states, 2 runs (128 atoms): 69 to 893 s each on 16 vCPUs (AMD EPYC).", "r²SCAN+rVV10 single point on a slab in our DFT code, with a search for lower electronic states, 2 runs (128 to 129 atoms): 518 to 574 s each on 16 vCPUs (AMD EPYC, Intel Xeon).", "optB88-vdW single point on a slab in our DFT code, with a search for lower electronic states, 2 runs (128 to 129 atoms): 141 to 248 s each on 16 vCPUs (AMD EPYC, Intel Xeon).", "RPBE single point on a slab in our DFT code, with a search for lower electronic states, 2 runs (128 to 129 atoms): 119 to 140 s each on 16 vCPUs (AMD EPYC, Intel Xeon).", "rev-vdW-DF2 force constants of an adsorbate by finite differences in our DFT code (129 atoms): 573 s on 16 vCPUs (Intel Xeon)."]}